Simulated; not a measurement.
{"formula": "TaVMoO6", "space_group": "P-31c", "property": "magnetic moments under pressure", "method": {"name": "r²SCAN+U (U = 1 eV on V and 2.7 eV on Mo), from cells of slightly less and more volume with the shape and atoms relaxed, at 0 K", "program": "dft", "known_error": "In our tests of r²SCAN on three strongly magnetic metals, the net moment's fall with pressure was within 12% of the measured one in two of them, but three times too small in YFe₂, and in 29 crystals whose d ln m/d ln V was 1 or more, another meta-GGA found no magnetic order in half, and typically differed by a factor of two in the rest."}, "notes": ["The values leave out spin–orbit coupling.", "The remaining notes are on the crystal's structure and ground state.", "r²SCAN+U can choose the wrong magnetic order, or give one to a crystal that really has none."], "caution": "Some of these results are doubtful; see the notes after them.", "values": {"log_moment_slope_with_log_volume": 0.26, "hydrostatic_bulk_modulus_GPa": 223}, "structure": {"cell": {"a": 5.058, "c": 8.998}, "sites": [["Ta", "2c", "1/3", "2/3", 0.25], ["V", "2d", "2/3", "1/3", 0.25], ["Mo", "2b", 0, 0, 0], ["O", "12i", 0.0034, 0.335, 0.1311]], "relaxed_in": "r²SCAN+U (U = 1 eV on V and 2.7 eV on Mo)", "starting_structure": "a calculated one from the Alexandria database"}, "ground_state": {"method": "r²SCAN+U", "program": "dft", "energy_above_hull_meV_per_atom": 74, "magnetic_order": "ferromagnetic", "kind_of_order_is_decided_in_this_method": false}, "notes_on_the_results": {"notes": ["With 2% less and more volume (steps of 0.02 in ln V), and the shape and atoms relaxed, in the same magnetic order, the pressure changes by +4.65 and −4.28 GPa, which is a bulk modulus of 223 GPa. Each 1% of volume changes a by 0.26% and c by 0.49%.", "The integral of the spin density's size, which is 0.47 μB per atom, changes by −0.45% when squeezed and by +0.59% when stretched, so d ln m/d ln V is 0.26. The net moment doesn't change.", "Its elastic constants didn't settle whether the structure is mechanically stable, and these results are for it with its symmetry kept.", "The remaining notes are on the crystal's structure and ground state.", "The magnetic order is undecided, since the lowest states are too close to rank with confidence.", "The gap depends on the order: in r²SCAN+U and on the same k-points, another state, with opposed spins and no net moment, has a gap of 0.77 eV.", "The V and Mo ions lie on a symmetry axis and, by a rough count from the net moment, may have their d level partly filled, and no run started from a Jahn–Teller distortion that alternates from ion to ion. So r²SCAN+U could have missed a gap that needs such a distortion, or an order of the orbitals or charges.", "The crystal comes out as a metal with its U, which suits insulators: a U favours moments, and an order of charges or orbitals that would open a gap can be missed."]}, "run_times": {"this_property": ["r²SCAN+U relaxation in a fixed cell, 5 runs (18 atoms, 600 k-points, spin-polarised): from 21 s (1 step) to 46 s (4 steps) on 16 vCPUs (AMD EPYC), summing to 2.6 min."]}}